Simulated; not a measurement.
{"formula": "BiUTe", "space_group": "P4/nmm", "property": "orbital make-up of the electronic states", "method": {"name": "r²SCAN+rVV10, with Löwdin's projections of the states", "program": "our DFT code", "known_error": "In our tests on 61 crystals, our DFT code and VASP agreed within 0.05 eV on a centre and 1 point on a share nine times in ten, but another choice of orbitals often changes a share by 10 to 60% of itself, and typically moves a centre by 0.1 eV, or by 0.3 for an early metal's d and 0.7 for a metal's p."}, "notes": ["Our DFT code projects the states on free atoms' orbitals, made orthogonal by Löwdin's method, and our own script averages over energy, so counts and shares are approximate.", "A shell's centre is the mean energy of the middle 80% of its filled states, over all its element's atoms, and its marks are the means around their 10% and 90% points. Its count includes its share of the bonds, so a formally empty shell has one too.", "Energies are from the Fermi level, and states are counted down to −12 eV, or −17 for Bi 6s, Bi 6p, U 6d, Te 5s and Te 5p. A shell may have gaps between its marks, so its centre is a mean and needn't be a level. Weight in a distant band can pull a mark far out, and the centre too.", "In reality the 5f states of U are much changed by spin–orbit coupling and by correlation, which are left out, so their figures are only a rough guide.", "Densities of states are of both spins, and are converged to about 5%, except beside narrow peaks and in dips. Those at the Fermi level are averaged over about 0.1 eV, so beside a steep edge they take in its tail.", "The rest of the states lies in shells that aren't named, such as most elements' outer s, or in no orbital, as between the atoms. Most metals' empty p shells aren't projected on, so their neighbours' counts and shares take in part of that weight.", "The d shell of U is wide enough to take in part of the neighbours' states, so its weight in the filled states and at the Fermi level can be too high.", "These states are calculated without spin–orbit coupling, which would split Bi 6p and Te 5p.", "The remaining notes are on the crystal's structure and ground state.", "A partly filled 5f shell has several states in r²SCAN, and a calculation can end in one that is up to 0.1 eV per atom above the lowest, with another gap and another ranking of the magnetic orders. In our tests, r²SCAN's volumes for metals with moments on uranium ran from 4% too small to 7% too large.", "DFT can miss strong correlation in the 5f bands of uranium, so the real states at the Fermi level may be quite different.", "r²SCAN+rVV10 can give a metal moments that are too large, or that the real one lacks, and can choose the wrong order."], "caution": "The crystal's structure or ground state is in some doubt; see the notes after the results.", "values": {"filled_shells": {"Bi 6s": {"electrons_per_atom": 1.7, "centre_eV": -10.96, "lower_mark_eV": -12.8, "upper_mark_eV": -6.5}, "Bi 6p": {"electrons_per_atom": 3.2, "centre_eV": -2.76, "lower_mark_eV": null, "upper_mark_eV": -1.0}, "U 6d": {"electrons_per_atom": 2.3, "centre_eV": null, "lower_mark_eV": null, "upper_mark_eV": -1.1}, "U 5f": {"electrons_per_atom": 3.1, "centre_eV": -0.38, "lower_mark_eV": -1.6, "upper_mark_eV": -0.1}, "Te 5s": {"electrons_per_atom": 1.6, "centre_eV": -11.29, "lower_mark_eV": -11.7, "upper_mark_eV": -10.6}, "Te 5p": {"electrons_per_atom": 4.3, "centre_eV": -2.98, "lower_mark_eV": -4.5, "upper_mark_eV": -1.5}}, "states_at_the_fermi_level_per_eV_per_atom": 0.56, "mean_states_per_eV_per_atom_in_ranges_from_the_fermi_level": {"−1.5 to 0 eV": 0.98, "−0.3 to 0 eV": 1.74, "0 to 0.3 eV": 0.28, "0 to 1.5 eV": 0.79}, "shares_at_the_fermi_level_percent": {"U 5f": 74, "Bi 6p": 14, "U 6d": 6, "Te 5p": 3, "Bi 6s": 2, "the rest": 1}, "states_at_the_fermi_level_per_eV_per_atom_of_its_element": {"Bi 6s": 0.031, "Bi 6p": 0.24, "U 6d": 0.097, "U 5f": 1.24, "Te 5s": 0.001, "Te 5p": 0.053}}, "structure": {"origin_choice": 2, "cell": {"a": 4.423, "c": 9.37}, "sites": [["Bi", "2a", 0.75, 0.25, 0], ["U", "2c", 0.25, 0.25, 0.281], ["Te", "2c", 0.25, 0.25, 0.6287]], "relaxed_in": "r²SCAN+rVV10", "starting_structure": "a calculated one from the Materials Project"}, "ground_state": {"method": "r²SCAN+rVV10", "program": "our DFT code", "energy_above_hull_meV_per_atom": 0, "magnetic_order": "ferromagnetic", "kind_of_order_is_decided_in_this_method": false}, "notes_on_the_results": {"notes": ["Part of U 6d lies far down, among the s bands, which pull its lower mark down to −10.6 eV, and can pull its centre too, which comes out at −3.47 eV, so neither is given as a value.", "Part of Bi 6p lies far down, among the s bands, which pull its lower mark down to −6.6 eV, so that isn't given as a value.", "Within 1.5 eV of the Fermi level the density of states, per eV and atom and averaged over about 0.1 eV, is highest (2.61) at −0.30 eV. It stays above half of that from −0.47 to −0.12 eV. Within 1.5 eV of the Fermi level it is lowest (0.25) at +0.70 eV.", "The remaining notes are on the crystal's structure and ground state.", "The ground state's moments on uranium are the spins alone, without the orbital moments that spin–orbit coupling brings. The real moments on uranium, and their order, may be quite different, and in many such metals they vanish.", "The magnetic order is undecided, since the lowest states are too close to rank with confidence."]}, "run_times": {"this_property": ["Our DFT code, r²SCAN+rVV10 single point with density of states (6 atoms, 256 k-points, 1,575-point k-mesh for the density of states, spin-polarised): 34 s on 16 vCPUs (AMD EPYC)."]}}